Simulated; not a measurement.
{"material": "amorphous As₃₅Si₃₀S₂₃Te₁₂", "family": "infrared chalcogenide glasses", "design": {"base": "As", "second": "Si", "second_percent": 30, "third": "Te", "third_percent": 12, "fourth": "S", "fourth_percent": 23}, "nominal_atomic_percent": {"As": 35.0, "S": 23.0, "Si": 30.0, "Te": 12.0}, "method": "One cell of this glass, which learned potentials quenched from the melt and DFT then relaxed. One cell's values scatter about the glass's. The melts were cooled under a load, which was chosen to bring six trial glasses near their measured densities. So fast a quench leaves more disorder than a real glass has, and the composition may really crystallise or unmix. VASP then calculated the cells in r²SCAN+rVV10 at one k-point, without spin. A cell counts as relaxed if no force is over 0.15 eV/Å. A learned potential proposes how the ions follow a strain or a field, and directions in which it slides are pinned. That can leave one cell's modulus a fifth too high. The moduli are Voigt's averages, an upper bound. Neighbours are counted within 0.4 Å of the sum of their covalent radii but not across four-membered rings, and their means are over the atoms. The mean bond length averages each kind of bond's median. The formation energy is from the elements' crystals and molecules, whose runs had their own cutoff and k-meshes, with no correction. The electrons' responses are plain r²SCAN's. The spectrum is of independent electrons on a finer mesh, with the empty bands raised by HSE06's shift. Tauc's line is fitted where α is 100,000 to 400,000 per cm. The index is at 1550 nm, from that spectrum alone. The index leaves out the defects' absorption, below the Tauc gap or under 0.25 eV in r²SCAN. A nearly gapless cell's index can be a fifth from the others'.", "check_against_measurements": {"summary": "Against measurements on chalcogenide films and glasses, this method's mean error, and its root-mean-square error in a change, were: density 3% low and 4% (32 cases, and 1 with no value); Young's modulus 14% low and 20% (32 cases); index 7% high and 11% (18 cases); dielectric constant κ 4% high and 24% (8 cases, and 2 with no value); Tauc gap 22% low and 29% (27 cases). Over amorphous materials of all sorts, they were 1% high and 2% for 50 bond lengths, and 1% high and 13% for 53 coordination numbers. Between like materials the Tauc gap did no better than predicting no change. There were too few cases to judge dielectric constant κ. No formation energy or thermal conductivity was compared.", "properties": {"density": {"bar": "met", "least_change_taken_as_resolved": "10%"}, "Young's modulus": {"bar": "missed, with an error in a change of 20%, against a bar of 13% and 44% for predicting no change", "least_change_taken_as_resolved": "22%"}, "refractive index": {"bar": "missed, with an error in a change of 11%, against a bar of 3.5% and 22% for predicting no change", "least_change_taken_as_resolved": "13%"}, "mean bond length": {"bar": "missed, with an error in a change of 2.7% among films, against a bar of 2% and 22% for predicting no change", "least_change_taken_as_resolved": "4%"}, "mean coordination number": {"bar": "missed, with an error in a change of 13% (15% among films), against a bar of 10% and 69% for predicting no change", "least_change_taken_as_resolved": "17%"}}, "failed": {"Tauc gap, between like materials": "an error in a change of 29%, against a bar of 9% and 24% for predicting no change"}}, "atoms_in_the_cell": {"As": 36, "S": 24, "Si": 31, "Te": 12}, "density_g_per_cm3": 3.349, "youngs_modulus_gpa": 25.471, "mean_coordination": 2.971, "mean_bond_length_angstrom": 2.361, "formation_energy_ev_per_atom": -0.173, "bulk_modulus_gpa": 17.387, "shear_modulus_gpa": 10.141, "failures": [], "structure_from_the_learned_potential": {"cubic_cell_side_angstrom": 14.201, "positions_angstrom": {"As": [[14.016, 10.316, 4.258], [2.655, 0.188, 2.573], [8.161, 2.737, 1.708], [11.501, 3.763, 3.418], [7.797, 9.484, 2.976], [0.237, 3.506, 2.774], [6.397, 13.735, 11.07], [8.244, 11.644, 4.045], [4.371, 13.852, 8.023], [3.486, 11.546, 8.126], [11.598, 9.669, 4.052], [7.68, 3.423, 4.121], [11.902, 7.236, 4.146], [7.539, 13.385, 1.55], [3.452, 4.288, 12.72], [9.576, 6.578, 3.58], [2.351, 4.027, 1.615], [2.373, 10.683, 1.544], [5.104, 10.127, 6.865], [7.938, 1.038, 12.453], [5.341, 9.378, 2.855], [9.407, 3.152, 8.373], [7.367, 3.456, 11.742], [2.728, 3.002, 8.839], [4.644, 2.294, 13.64], [0.695, 1.415, 13.684], [12.448, 3.106, 6.415], [10.673, 4.8, 6.965], [5.84, 2.757, 9.944], [13.08, 2.347, 8.663], [6.206, 0.296, 3.256], [0.113, 4.672, 5.885], [4.37, 10.866, 4.592], [1.105, 12.826, 1.371], [14.044, 10.629, 12.721], [6.994, 11.416, 7.946]], "S": [[9.953, 0.493, 3.954], [11.722, 1.26, 1.015], [5.339, 9.013, 10.037], [3.988, 6.122, 9.531], [0.577, 5.59, 7.888], [6.144, 6.871, 12.353], [10.721, 12.979, 12.371], [12.721, 4.375, 13.977], [5.51, 5.745, 2.267], [3.266, 8.371, 13.04], [3.22, 6.54, 4.392], [11.434, 8.44, 0.402], [10.587, 11.688, 6.892], [0.274, 4.482, 11.213], [9.885, 13.773, 9.342], [6.487, 10.249, 13.028], [13.619, 8.903, 11.286], [11.261, 2.073, 11.637], [10.338, 10.189, 10.33], [6.481, 6.939, 5.524], [9.106, 8.804, 6.628], [7.745, 0.665, 6.678], [12.936, 12.025, 9.645], [7.439, 6.174, 9.071]], "Si": [[0.566, 3.898, 9.176], [2.157, 10.204, 13.406], [11.269, 3.313, 9.872], [5.169, 7.221, 3.809], [5.19, 8.793, 12.165], [8.615, 10.992, 6.314], [3.9, 4.76, 3.325], [0.366, 9.506, 2.089], [13.377, 2.662, 0.809], [5.489, 12.125, 12.623], [9.911, 0.462, 11.307], [2.682, 1.801, 0.788], [13.623, 12.319, 2.985], [12.879, 10.037, 0.571], [12.296, 7.057, 1.793], [0.95, 1.455, 3.677], [11.202, 9.712, 6.353], [7.99, 1.105, 4.596], [6.076, 12.503, 4.543], [6.262, 13.274, 6.71], [9.707, 4.559, 4.771], [4.767, 1.248, 11.453], [10.326, 2.013, 2.47], [12.431, 9.947, 9.859], [8.689, 4.671, 10.071], [10.942, 12.24, 10.392], [4.042, 4.188, 10.397], [11.331, 4.993, 1.321], [5.825, 6.933, 10.238], [8.18, 7.982, 4.761], [1.537, 3.03, 12.17]], "Te": [[9.04, 4.734, 0.287], [11.658, 12.064, 1.415], [2.341, 13.243, 6.504], [12.811, 8.531, 7.823], [5.144, 13.108, 0.645], [0.611, 7.077, 1.554], [13.37, 14.187, 4.658], [10.903, 5.652, 10.825], [3.116, 11.923, 11.802], [1.934, 2.552, 5.758], [4.829, 3.177, 5.058], [2.303, 1.079, 10.547]]}}, "structure_relaxed_by_dft": {"cubic_cell_side_angstrom": 14.277, "positions_angstrom": {"As": [[14.136, 10.435, 4.384], [2.802, 0.306, 2.724], [8.517, 2.872, 1.487], [11.731, 3.869, 3.394], [7.767, 9.469, 3.011], [0.374, 3.601, 2.732], [6.391, 13.548, 11.418], [8.4, 11.627, 3.966], [4.58, 14.271, 7.766], [3.652, 11.987, 8.093], [11.718, 9.799, 4.155], [7.828, 3.529, 3.828], [12.031, 7.348, 4.269], [7.695, 13.252, 0.885], [3.52, 4.204, 12.583], [9.726, 6.684, 3.647], [2.507, 4.133, 1.6], [2.374, 10.842, 1.596], [5.141, 10.394, 6.793], [7.705, 0.599, 13.108], [5.303, 9.337, 2.954], [9.092, 3.304, 8.395], [7.316, 3.82, 11.667], [2.566, 2.66, 8.774], [4.75, 2.366, 13.737], [0.841, 1.411, 13.831], [12.21, 2.918, 6.543], [10.566, 4.739, 6.969], [6.003, 2.499, 10.059], [12.784, 2.121, 8.783], [6.488, 0.383, 2.808], [13.945, 4.603, 6.063], [4.485, 11.114, 4.509], [1.179, 13.034, 1.509], [14.034, 10.783, 12.912], [7.016, 11.696, 7.807]], "S": [[10.139, 0.524, 3.676], [12.035, 1.302, 0.947], [4.842, 8.856, 10.031], [4.264, 5.706, 9.195], [0.249, 5.374, 8.112], [5.818, 6.75, 12.33], [11.099, 13.123, 12.649], [12.935, 4.513, 14.063], [5.63, 5.728, 2.378], [3.027, 8.377, 13.222], [3.399, 6.239, 4.638], [11.499, 8.583, 0.572], [10.614, 11.848, 6.967], [0.131, 4.052, 11.3], [9.641, 13.8, 9.825], [6.334, 10.042, 12.943], [13.74, 9.1, 11.401], [10.778, 2.235, 11.872], [10.421, 10.32, 10.612], [6.604, 6.941, 5.63], [9.149, 8.99, 6.642], [8.085, 0.644, 6.363], [12.921, 12.197, 9.735], [7.654, 6.842, 9.253]], "Si": [[0.371, 3.568, 9.218], [2.048, 10.27, 13.556], [10.969, 3.212, 9.943], [5.221, 7.13, 3.956], [4.895, 8.674, 12.159], [8.678, 11.135, 6.287], [4.073, 4.56, 3.395], [0.386, 9.657, 2.19], [13.617, 2.761, 0.764], [5.32, 11.912, 12.762], [9.789, 0.342, 11.829], [2.811, 1.887, 0.861], [13.812, 12.504, 3.166], [12.94, 10.166, 0.698], [12.437, 7.193, 1.916], [1.089, 1.629, 3.795], [11.268, 9.876, 6.461], [8.189, 1.222, 4.282], [6.269, 12.71, 4.249], [6.432, 13.536, 6.431], [9.821, 4.556, 4.674], [4.907, 1.126, 11.674], [10.621, 2.117, 2.331], [12.474, 10.121, 10.022], [8.503, 4.976, 10.027], [10.996, 12.377, 10.666], [4.093, 3.862, 10.236], [11.549, 5.116, 1.341], [5.744, 6.883, 10.2], [8.254, 8.013, 4.836], [1.643, 2.861, 12.199]], "Te": [[9.265, 5.011, 0.261], [11.807, 12.209, 1.633], [2.448, 13.598, 6.43], [12.815, 8.672, 7.986], [5.13, 12.79, 0.783], [0.678, 7.233, 1.678], [13.543, 0.142, 4.765], [10.897, 5.634, 10.7], [2.994, 11.831, 11.835], [1.937, 3.102, 5.687], [4.83, 2.556, 4.743], [2.425, 0.869, 10.688]]}}, "run_times": ["melt and quench on a learned NEP in LAMMPS, and an anneal on PET-MAD-S 1.6, 6 runs (97 to 103 atoms): 1,173 to 1,482 s each on 4 vCPUs (AMD EPYC).", "r²SCAN+rVV10 relaxation in VASP, 6 runs (97 to 103 atoms): 463 to 1,126 s each on 16 vCPUs (AMD EPYC).", "r²SCAN response to a field in VASP, 3 runs (97 to 103 atoms): 1,570 to 2,935 s each on 16 vCPUs (AMD EPYC).", "r²SCAN+rVV10 force constants in VASP, 3 runs (97 to 103 atoms): 644 to 3,910 s each on 16 vCPUs (AMD EPYC).", "r²SCAN+rVV10 elastic constants in VASP, 6 runs (97 to 103 atoms): 573 to 1,511 s each on 16 vCPUs (AMD EPYC, Intel Xeon).", "HSE06 levels in VASP, 4 runs (97 to 103 atoms): 114 to 302 s each on 16 vCPUs (AMD EPYC, Intel Xeon).", "r²SCAN optical spectrum in VASP, 4 runs (97 to 103 atoms): 543 to 1,074 s each on 16 vCPUs (AMD EPYC).", "r²SCAN response to a field in VASP, with no result: 115 s on 16 vCPUs (AMD EPYC)."]}